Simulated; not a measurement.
{"formula": "SrBi2S4", "space_group": "Cmcm", "property": "electric field gradients and quadrupole couplings", "method": {"name": "r²SCAN+rVV10", "program": "dft", "known_error": "In our tests on 74 crystals, 83 quadrupole couplings of various elements lay typically 10% from the measured ones, and within 25% four times in five, though small ones can be far off."}, "notes": ["The gradients are for atoms at rest. Vzz is the tensor's principal value of largest size. A coupling is the size of eQVzz/h, for the isotope's tabulated quadrupole moment Q (Stone, IAEA, INDC(NDS)-0833, 2021, and for Bi arXiv:2503.19488). A site's number counts its element's sites in the structure's order. The gradients are calculated with harder PAW data than usual, which can change the gradients at elements other than Bi by about a tenth.", "Spin–orbit coupling is left out, which can move the gradients at and beside Bi. In our tests it moved some heavy elements' by next to nothing, and Bi's in Bi₂Se₃ by over half.", "The remaining notes are on the crystal's structure and ground state.", "The ground state's two gaps alone don't show whether spin–orbit coupling has inverted the bands.", "Without spin–orbit coupling, the gap in r²SCAN+rVV10 of a compound of Pb, Bi or Po can be far wider than the real one, as it is in PbTe and Bi₂Te₃.", "With spin–orbit coupling a gap in r²SCAN+rVV10 is usually too narrow, unless the bands are inverted, so it needn't be nearer the real one than the gap without."], "caution": "Some of these results are doubtful; see the notes after them.", "values": {"sites": {"Sr": {"Vzz_1e21_V_per_m2": 5.54, "asymmetry": 0.38, "isotope": "87Sr", "quadrupole_coupling_size_MHz": 40.8, "highest_NQR_line_MHz": 6.72}, "Bi": {"Vzz_1e21_V_per_m2": -12.2, "asymmetry": 0.05, "Vzz_axis": "towards a neighbouring S", "isotope": "209Bi", "quadrupole_coupling_size_MHz": 124, "highest_NQR_line_MHz": 20.7}, "S1": {"Vzz_1e21_V_per_m2": -9.83, "asymmetry": 0.05, "isotope": "33S", "quadrupole_coupling_size_MHz": 16.5, "highest_NQR_line_MHz": 8.26}, "S2": {"Vzz_1e21_V_per_m2": 8.83, "asymmetry": 0.86, "isotope": "33S", "quadrupole_coupling_size_MHz": 14.8, "highest_NQR_line_MHz": 8.26}, "S3": {"Vzz_1e21_V_per_m2": -4.1, "asymmetry": 0.3, "isotope": "33S", "quadrupole_coupling_size_MHz": 6.88, "highest_NQR_line_MHz": 3.49}}}, "structure": {"cell": {"a": 4.02, "b": 13.28, "c": 13.633}, "sites": [["Sr", "4c", 0, 0.114, 0.25], ["Bi", "8f", 0, 0.3662, 0.0719], ["S", "4a", 0, 0, 0], ["S", "4c", 0, 0.4552, 0.25], ["S", "8f", 0, 0.272, 0.6184]], "relaxed_in": "r²SCAN+rVV10", "starting_structure": "a calculated one from the Alexandria database"}, "ground_state": {"method": "r²SCAN+rVV10", "program": "dft", "energy_above_hull_meV_per_atom": 21, "magnetic_order": "none"}, "notes_on_the_results": {"notes": ["Among the atoms of Bi, Vzz lies along 2 different directions.", "By Löwdin's projections, Bi's p orbital along the axis of Vzz holds 0.73 electrons, and the two across it 0.70 each on average. These counts move charge from anions to cations, so they compare only between sites with like neighbours, and to about 0.03 electron. In our tests an imbalance of under 0.2 electron followed the gradient poorly.", "Where the asymmetry is near 1, Vzz's sign and axis say little.", "The remaining notes are on the crystal's structure and ground state.", "Another structure of this formula, one built by analogy with a form of PbBi₂S₄, in space group Pnma, lies 20 meV per atom below the crystal."]}, "run_times": {"this_property": ["r²SCAN+rVV10 single point with electric field gradients (14 atoms, 108 k-points, 800 eV cutoff): 68 s on 4 vCPUs (AMD EPYC).", "r²SCAN+rVV10 single point (14 atoms, 108 k-points): 33 s on 4 vCPUs (AMD EPYC).", "Together these used 6.7 vCPU-minutes."]}}